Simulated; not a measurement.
{"formula": "La2RuRhB2N2", "space_group": "P-4m2", "property": "Bader charges", "method": {"name": "r²SCAN, with Bader's analysis of the density", "program": "our DFT code", "known_error": "In our tests on over 100 crystals, our DFT code's and VASP's mean charges of an element differed by 0.01 e in the median, and by about 0.3 e at most, in perchlorates, where our DFT code's match a calculation with all the electrons."}, "notes": ["A Bader charge is not an oxidation state: in a salt it's usually smaller, and in an alloy it also counts how the atoms share the space.", "Our own script averages the atoms' charges, and gives any maximum of the density on a bond between two like atoms of a non-metal or metalloid to those atoms.", "Electrons between the atoms, as in an electride, count as an atom's unless the density has a maximum there."], "values": {"mean_charges_e": {"La": 1.77, "Ru": -0.35, "Rh": -0.53, "B": 0.68, "N": -2.01}, "mean_basin_volumes_Å3": {"La": 19.1, "Ru": 16.1, "Rh": 16.2, "B": 5.8, "N": 15.1}}, "structure": {"cell": {"a": 3.839, "c": 7.623}, "sites": [["La", "2g", 0, 0.5, 0.3266], ["Ru", "1a", 0, 0, 0], ["Rh", "1b", 0.5, 0.5, 0], ["B", "2g", 0, 0.5, 0.8493], ["N", "2g", 0, 0.5, 0.6564]], "relaxed_in": "r²SCAN", "starting_structure": "a calculated one from the Open Quantum Materials Database"}, "ground_state": {"method": "r²SCAN", "program": "our DFT code", "energy_above_hull_meV_per_atom": 15, "magnetic_order": "none"}, "run_times": {"this_property": ["Our DFT code, r²SCAN single point with Bader charges (8 atoms, 810 k-points): 30 s on 4 vCPUs (AMD EPYC)."]}}